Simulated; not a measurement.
{"formula": "Y2Au2Si3", "space_group": "Cmcm", "property": "optical response and colour of a metal", "method": {"name": "r²SCAN", "program": "dft", "known_error": "In our tests on 21 metals, its reflectance near 633 nm missed the measured one by 4 percentage points in the median, but by 19 to 28 in copper, TiN and AuAl₂, and in an earlier test by 38 in VN."}, "notes": ["The spectrum is that of independent particles, without local fields or spin–orbit coupling. The free electrons' damping isn't calculated, but taken as 0.1 eV. The transitions between bands are smeared by 0.1 eV, and their lifetimes, which would smooth peaks and dips, are left out.", "A reflectance is a flat surface's at normal incidence, and the colour is that of its mirror reflection in daylight. They and ε are means over polarisations. The film is free-standing and has that mean ε, and the sunlight is AM1.5G. The sphere is far smaller than the wavelength, and a value for a range is a mean over photon energy. The dip is the lowest clear local minimum from 390 to 750 nm, and its place is only rough.", "r²SCAN puts the filled d bands of Au too high, so any transitions from them begin too low, in a true metal by some tenths of an eV.", "The lowest plasmon is taken as the first energy at which ε₁ rises through zero with an ε₂ under 2, or under 5 if that zero is sharp. The strongest peak of energy loss can lie far higher. Over 8 eV ε₁ often grazes zero, so the plasmon can be many eV wide, and another zero could have counted. Its energy hasn't been tested against measurement."], "structure": {"cell": {"a": 4.279, "b": 18.066, "c": 6.897}, "sites": [["Y", "4c", 0, 0.0506, 0.25], ["Y", "4c", 0, 0.8472, 0.25], ["Au", "8f", 0, 0.3156, 0.549], ["Si", "4c", 0, 0.2233, 0.25], ["Si", "8f", 0, 0.4434, 0.0773]], "relaxed_in": "r²SCAN", "starting_structure": "a calculated one from the Alexandria database"}, "values": {"unscreened_plasma_energy_of_free_electrons_eV": 2.85, "least_unscreened_plasma_energy_over_polarisations_eV": 2.04, "polarisation_of_plasmon_and_onset": "along a", "lowest_plasmon_eV": 15.27, "interband_onset_eV": null, "reflectance_percent": {"450 nm": 49, "550 nm": 53, "633 nm": 53, "650 nm": 53}, "permittivity_at_633_nm": {"ε1": 6.2, "ε2": 23}, "dip_in_reflectance": {"wavelength_nm": 410, "reflectance_percent": 48}, "interband_ε2": {"0.5 eV": 40, "0.75 eV": 31, "1 eV": 28, "1.25 eV": 26, "1.5 eV": 25, "2 eV": 23, "3 eV": 16, "5 eV": 8.3}, "colour_CIELAB": {"L*": 78, "a*": 0, "b*": 4, "C*": 4}, "sunlight_absorbed_by_an_opaque_piece_percent": 46, "daylight_through_a_10_nm_film_percent": 21, "width_of_hyperbolic_range_eV": 0.0, "absorption_of_a_small_sphere_in_water_um2_per_um3": {"400 to 700 nm": 13, "700 to 1350 nm": 4.7}, "mean_interband_ε2_from_800_to_2500_nm": 29}, "ground_state": {"method": "r²SCAN", "program": "dft", "energy_above_hull_meV_per_atom": 61, "magnetic_order": "none"}, "notes_on_the_results": {"notes": ["The free electrons' plasma energy is 2.85 eV (3.4 along a, 2.0 along b and 3.0 along c). The plasmon is given for light polarised along a, where the crystal conducts best. That polarisation's ε₁ first rises through zero at 1.27 eV, but with an ε₂ of 23 that is too damped to count as a plasmon. The lowest zero that is sharp, or has little loss, is the plasmon at 15.27 eV.", "For light polarised along a, the ε₂ of the transitions between bands is already over 1 at 0.3 eV, the lowest energy that is looked at, so no onset is given. A clear window, in which it stays under 1 just above the plasmon, is looked for only where the plasmon lies under 5 eV.", "At 633 nm, depending on the polarisation, it reflects 52% along a, 53% along b and 55% along c, a contrast of 3 points.", "The absorption of a small sphere of it in water has no strong, clear peak between 0.5 and 5 eV, but rises to 61 μm² per μm³ by 5 eV. The sphere's plasmon needs ε₁ near −3.5 and a small ε₂.", "From 0.3 eV, the lowest energy that is looked at, to 1.26 eV, ε₁ is negative for one polarisation and positive for another, and that is the widest of several such stretches. But to count as hyperbolic it has to be larger in size than ε₂ in both, and no such range is 0.05 eV wide. Within that stretch it comes nearest at 0.59 eV, where ε is −18 + 52i along a, 13 + 37i along b and 5.8 + 30i along c."]}, "run_times": {"this_property": ["r²SCAN single point with independent-particle optics (14 atoms, 240 k-points, 120-point k-mesh for the optics, 171 bands, k·p interpolation between the k-points): 98 s on 4 vCPUs (AMD EPYC)."]}}